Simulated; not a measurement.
{"fragment": "B", "formula": "B", "covered_by": "B*, 22 in the cell, or 21.3 a nm²", "face": "Ir(111)", "about": "Part of a network of reactions for the thermal atomic layer deposition of Ir on itself. The slab was cut from the crystal at rev-vdW-DF2's lattice (a = 3.859 Å), and is 11.1 Å thick, with its lowest 67% of atoms held. In rev-vdW-DF2's tests of this slab with Cl, CO and an adatom, a finer k-mesh than the energies' moved an energy of adsorption by up to 0.02 eV (1.0%), a wider cell (where the site was the same) by 0.05 eV (2.3%), and more held layers by 0.06 eV (2.9%), where the percentages are of those energies' mean size.", "method": "Plane-wave PAW DFT in our DFT code. rev-vdW-DF2 made the structures and vibrations, from starts that learned potentials proposed, and r²SCAN+rVV10, optB88-vdW and RPBE are single points on those structures. optB88-vdW is close kin to rev-vdW-DF2, so their agreement shows little. RPBE has no dispersion, so it binds large fragments too weakly, to the slab and to each other. A star marks what is adsorbed. Energies are electronic, with no zero-point energy unless they say so. PET-MAD ran with D3 dispersion. The slab is Ir96, with its lowest 64 atoms held, in a cell of 1.03 nm² by 27.5 Å, with a dipole correction. Its k-mesh is 2×2 shifted for structures and 3×3 shifted for energies, which are extrapolated from a Gaussian smearing of 0.2 eV. Each energy had a search for lower electronic states. rev-vdW-DF2's also tested for a magnet, and the other methods have spin only where it found one. In a bond or a structure the slab's atoms are marked (s) and the layer's (l), and z is from the slab's highest atom under the layer alone. Atoms count as bonded within 1.22 times the sum of their covalent radii plus 0.1 Å, and hollows of different stacking aren't told apart. Wavenumbers are with the slab held still, so by the reduced mass the stretch of a bond to one of its atoms is too low, by up to about half where that atom is much the lighter. The layer is held still too, so the stretch of a heavy atom's bond to one of its light atoms can be several times too low. The layer serves as the surface. Its atoms stay near their places in the lowest arrangement found in which all touch the slab, and none of the slab's moves by over about 1.8 Å. Each energy is taken against that layer alone. Whatever the equation names is added to the whole layer. Whether such a layer would form, or last at a process's temperature, isn't tested here.", "the_layer_alone_in_rev-vdW-DF2": {"copies_by_their_bonds": {"B to 3 Ir": 10, "B to 2 Ir": 6, "B to 1 Ir": 5, "B to 7 Ir": 1}, "contacts_of_bonding_length_between_copies": {"B–B": 33}, "copies_under_a_slab_atom": 1, "it_rebuilds_the_face": "It moves atoms of the slab by up to about 1.4 Å."}, "known_errors": ["Against 9 binding energies of H, O and small molecules on Ru, Rh and Ir, derived from measurements, the mean absolute error was 0.33 eV (29% of the mean size) in rev-vdW-DF2, 0.49 (43%) in r²SCAN+rVV10, 0.33 (29%) in optB88-vdW and 0.29 (25%) in RPBE. In rev-vdW-DF2, all of them were too strong. RPBE's error is mostly that of NH₃ and two alkanes, which it binds too weakly or not at all. In rev-vdW-DF2, 7 differences between them of over 0.2 eV (0.61 on average) were 25% off, and 100% had the right sign. So rev-vdW-DF2 missed our pass mark (0.2 eV and 25%, with differences under 50% off and 85% right in sign). Trends between faces are barely tested. No measured case had a halogen, a precursor or a large ligand, or was on Mo or a compound.", "No measured case had B, Si, P, a bare cluster or a C–C scission, and the error in an energy of formation grows with each atom.", "That check is of clean faces. Among spectators only two values were checked, water's binding among O on Ru and CO's barrier to burning among O on Rh (with 0.44 of a layer, against the measured 0.5), and the mean absolute error was 0.18 eV (20% of the mean size) in rev-vdW-DF2, 0.33 (37%) in r²SCAN+rVV10, 0.18 (21%) in optB88-vdW and 0.27 (30%) in RPBE. These are too few for a pass.", "A lower arrangement may exist. A fragment that is no step's reactant has seldom had such a start.", "Of 161 random states and tops on covered faces, a search twice as long from another seed found one lower by over 0.1 eV for 29 (18%), by 1.12 eV at most, and only a higher one for 25. It found one for 1 of the 2 that had none.", "In 14 random cases with no spin in the narrower cells, VASP's r²SCAN+rVV10 gave the saddles' heights over their two ends within 0.008 eV of this program's on average (1.0% of their mean size), and 0.04 eV at worst."], "search": "The learned potential PET-MAD relaxed 32 starts. Another learned potential relaxed the lowest again, with more starts. DFT relaxed 5 of the proposed structures.", "reaction": "BH3(g) → B* + 1.5 H2(g)", "its_energy_eV": {"covered": {"rev-vdW-DF2": -1.06, "r²SCAN+rVV10": -1.08, "optB88-vdW": -0.83, "RPBE": -0.8, "range": "0.28 eV, 30% of their mean size (0.25 eV without RPBE)", "signs": "agree"}, "clean": {"rev-vdW-DF2": -1.48, "r²SCAN+rVV10": -1.64, "optB88-vdW": -1.31, "RPBE": -1.16}}, "rise_from_the_clean_face_eV": {"rev-vdW-DF2": 0.42, "r²SCAN+rVV10": 0.56, "optB88-vdW": 0.48, "RPBE": 0.36, "range": "0.20 eV, 44% of their mean size (0.14 eV without RPBE)", "signs": "agree"}, "in_rev-vdW-DF2": {"bonded": "B to 4 B and 1 Ir", "bonded_on_the_clean_face": "B to 3 Ir", "bonds_to_the_slab_Å": {"B1–B(l)": [1.62, 1.67, 1.84, 1.85], "B1–Ir(s)": [2.28]}, "bader_charge_e": -0.06, "work_function_eV": {"the_layer_alone": 5.32, "with_it": 5.23}, "structure_Å": "B1 0.00 0.00 0.95; Ir(s) 0.08 -0.08 -1.33; B(l) 1.66 0.70 0.57; B(l) 0.14 -1.60 0.48; B(l) -1.54 0.94 0.54; B(l) 0.14 1.48 0.29"}, "run_times": ["a search for a fragment's layers with the learned potential PET-MAD (120 atoms): 2,383 s on 16 vCPUs (AMD EPYC).", "anneals by molecular dynamics, and relaxations with a learned potential, and not DFT (118 atoms): 111 s on one shared H100.", "relaxations with a learned potential, and not DFT, 2 runs (118 to 119 atoms): 3 to 9 s each on one shared H100.", "rev-vdW-DF2 relaxation of a slab in our DFT code, 10 runs (118 to 119 atoms): 94 to 687 s each on 16 vCPUs (AMD EPYC, Intel Xeon).", "rev-vdW-DF2 single point on a slab in our DFT code, with a search for lower electronic states, 4 runs (118 to 119 atoms): 88 to 1,205 s each on 16 vCPUs (AMD EPYC, Intel Xeon).", "a search for a fragment's poses with the learned potential PET-MAD (119 atoms): 181 s on 16 vCPUs (Intel Xeon).", "r²SCAN+rVV10 single point on a slab in our DFT code, with a search for lower electronic states, 2 runs (118 to 119 atoms): 285 to 359 s each on 16 vCPUs (AMD EPYC, Intel Xeon).", "optB88-vdW single point on a slab in our DFT code, with a search for lower electronic states, 2 runs (118 to 119 atoms): 72 to 80 s each on 16 vCPUs (AMD EPYC).", "RPBE single point on a slab in our DFT code, with a search for lower electronic states, 2 runs (118 to 119 atoms): 68 to 74 s each on 16 vCPUs (AMD EPYC, Intel Xeon).", "rev-vdW-DF2 force constants of an adsorbate by finite differences in our DFT code (119 atoms): 195 s on 16 vCPUs (AMD EPYC)."]}